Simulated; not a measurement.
{"formula": "Sr2MgAsP", "space_group": "Cmc2_1", "property": "band gap under pressure", "method": {"name": "r²SCAN+rVV10, from cells of slightly less and more volume with the shape and atoms relaxed, at 0 K", "program": "dft", "known_error": "In our tests of r²SCAN on nine mostly stiff crystals without moments, the gap's dE/d ln V was on average 1.0 eV from the measured one and its dE/dP 7 meV per GPa, though a soft crystal's error per GPa can be many times that."}, "notes": ["The remaining notes are on the crystal's structure and ground state.", "The gap in r²SCAN+rVV10 is typically 20 to 30% too narrow, by our tests."], "caution": "Some of these results are doubtful; see the notes after them.", "structure": {"cell": {"a": 4.363, "b": 16.485, "c": 7.674}, "sites": [["Sr", "4a", 0, 0.0396, 0], ["Sr", "4a", 0, 0.2067, 0.3433], ["Mg", "4a", 0, 0.4039, 0.1506], ["As", "4a", 0, 0.4388, 0.7984], ["P", "4a", 0, 0.1701, 0.7307]], "relaxed_in": "r²SCAN+rVV10", "starting_structure": "a calculated one from the Open Quantum Materials Database"}, "values": {"gap_slope_with_pressure_meV_per_GPa": -20.9, "gap_slope_with_log_volume_eV": 0.97, "least_direct_gap_slope_with_log_volume_eV": null, "hydrostatic_bulk_modulus_GPa": 46.4}, "ground_state": {"method": "r²SCAN+rVV10", "program": "dft", "energy_above_hull_meV_per_atom": 0, "band_gap_eV": 1.5, "magnetic_order": "none"}, "notes_on_the_results": {"notes": ["With 2% less and more volume (steps of 0.02 in ln V), and the shape and atoms relaxed, the pressure changes by +0.97 and −0.89 GPa, which is a bulk modulus of 46.4 GPa. Each 1% of volume changes a by 0.25%, b by 0.35% and c by 0.41%.", "The r²SCAN+rVV10 gap changes by −20 meV when squeezed and by +19 meV when stretched, so dE/d ln V is 0.97 eV and dE/dP is −20.9 meV per GPa.", "The least direct gap changes by −9 meV when squeezed and by −44 meV when stretched. Those make no single slope. The squeezed side alone gives a dE/d ln V of 0.46 eV and the stretched side −2.20, and neither counts as a result.", "A slope of under 1 eV in the volume is within the method's error, so even its sign is unsure."]}, "run_times": {"this_property": ["r²SCAN+rVV10 relaxation in a fixed cell, 6 runs (10 atoms, 160 k-points): from 14 s (1 step) to 30 s (4 steps) on 16 vCPUs (AMD EPYC), summing to 2.1 min.", "r²SCAN+rVV10 single point with band energies, 3 runs (10 atoms, 40 k-points, bands at 26 k-points): 21 to 23 s each on 4 vCPUs (AMD EPYC), summing to 67 s.", "Together these used 39 vCPU-minutes."]}}